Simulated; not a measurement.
{"formula": "C15H12ClN3O", "space_group": "P-1", "property": "effective masses", "method": {"name": "r²SCAN+rVV10 without spin–orbit coupling or phonons, as the bare bands' conductivity masses, averaged over each edge's carriers at 300 K", "program": "The DFT code and BoltzTraP2 26.3.1"}, "notes": ["A carrier's mass is the harmonic mean over directions.", "The distance to the next band is the least at one k-point, among the states within 0.1 eV of the edge.", "A density-of-states mass gives the effective density of states at 300 K, and can lie under the conductivity mass where a band isn't parabolic.", "Coordinates of k are in the reciprocal axes of the conventional cell.", "The remaining notes are on the crystal's structure and ground state.", "In a crystal of molecules, the gap in r²SCAN+rVV10 was typically 35 to 45% narrower than by G₀W₀ in our tests."], "values": {"electron_mass_mₑ": 9.9, "electron_masses_by_direction_mₑ": {"at 5° from b": 4.6, "at 14° from [101]": 16, "at 21° from [10−1]": 40}, "electron_density_of_states_mass_mₑ": 8.5, "effective_density_of_conduction_states_at_300_K_per_cm3": 6.2e+20, "conduction_bottom_at": "zone-boundary point k = (0.5, 0, 0)", "distance_to_the_next_conduction_band_eV": 0.09, "hole_mass_mₑ": 16, "hole_masses_by_direction_mₑ": {"at 26° from the normal to the bc plane": 9.9, "at 6° from [10−1]": 17, "at 5° from the normal to the ac plane": 41}, "hole_density_of_states_mass_mₑ": 11, "effective_density_of_valence_states_at_300_K_per_cm3": 9.5e+20, "valence_top_at": "near k = (0.42, 0.13, −0.22)", "distance_to_the_next_valence_band_eV": 0.01}, "structure": {"cell": {"a": 7.097, "b": 7.893, "c": 11.275, "alpha": 93.77, "beta": 96.55, "gamma": 101.77}, "sites": [["C", "2i", 0.0268, 0.3182, 0.2258], ["C", "2i", 0.0541, 0.8119, 0.691], ["C", "2i", 0.1307, 0.4879, 0.2962], ["C", "2i", 0.1269, 0.9961, 0.7408], ["C", "2i", 0.1299, 0.051, 0.8614], ["C", "2i", 0.1929, 0.1166, 0.6616], ["C", "2i", 0.1971, 0.2253, 0.9021], ["C", "2i", 0.2625, 0.2887, 0.7046], ["C", "2i", 0.2652, 0.3459, 0.8243], ["C", "2i", 0.2786, 0.7905, 0.2502], ["C", "2i", 0.3041, 0.8937, 0.3587], ["C", "2i", 0.3298, 0.8568, 0.1429], ["C", "2i", 0.3845, 0.068, 0.3547], ["C", "2i", 0.4095, 0.0338, 0.1408], ["C", "2i", 0.4358, 0.1366, 0.2477], ["H", "2i", 0.0343, 0.5412, 0.3499], ["H", "2i", 0.091, 0.6649, 0.8414], ["H", "2i", 0.0828, 0.9577, 0.9239], ["H", "2i", 0.1265, 0.264, 0.1754], ["H", "2i", 0.1864, 0.0742, 0.5678], ["H", "2i", 0.1982, 0.2711, 0.9948], ["H", "2i", 0.2511, 0.4662, 0.3586], ["H", "2i", 0.2603, 0.8414, 0.4402], ["H", "2i", 0.3199, 0.4813, 0.8572], ["H", "2i", 0.4092, 0.1554, 0.436], ["H", "2i", 0.4512, 0.0892, 0.06], ["H", "2i", 0.4989, 0.274, 0.2501], ["O", "2i", 0.059, 0.7679, 0.5857], ["N", "2i", 0.2073, 0.6182, 0.2186], ["N", "2i", 0.2151, 0.5806, 0.101], ["N", "2i", 0.2873, 0.7219, 0.0542], ["Cl", "2i", 0.3481, 0.437, 0.6052]], "relaxed_in": "r²SCAN+rVV10", "starting_structure": "a measured one from the Crystallography Open Database"}, "ground_state": {"method": "r²SCAN+rVV10", "program": "dft", "energy_above_hull_meV_per_atom": 285, "magnetic_order": "none"}, "notes_on_the_results": {"notes": ["The valence band comes within 0.02 eV of its top at the zone-boundary point k = (0.5, 0, 0) too.", "The remaining notes are on the crystal's structure and ground state.", "Its volume ends 7% smaller than in the measured structure from which it began. The calculation leaves out thermal and zero-point expansion."], "on_the_method": {"known_error": "We have no test on crystals of molecules or on bands as narrow as its electrons' and holes', whose masses depend strongly on the functional, and whose real carriers often hop as small polarons."}}, "run_times": {"this_property": ["r²SCAN+rVV10 single point with band energies, 5 runs (64 atoms, 18 k-points): from 13 s (bands at 52 k-points) to 79 s (bands at 320 k-points) on 16 vCPUs, summing to 3.6 min.", "BoltzTraP2, band interpolation and Boltzmann transport (64 atoms, 7 bands, 311 irreducible k-points): 3 s on 4 vCPUs (AMD EPYC).", "Together these used 59 vCPU-minutes."]}}